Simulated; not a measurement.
{"fragment": "Al(CH3CH(CH2)CH3)Cl", "formula": "AlC4H9Cl", "abbreviations": {"CH3CH(CH2)CH3": "isobutyl, C4H9"}, "face": "Ni₂Al₃(10-11)", "about": "Part of a network of reactions for the thermal atomic layer deposition of Ni2Al3 on itself. The slab was cut from the crystal at rev-vdW-DF2's lattice (a = 4.023, c = 4.895 Å), and is 8.5 Å thick, with its lowest 56% of atoms held and Al outermost. In rev-vdW-DF2 it had the lowest surface energy of 27 endings of 9 low-index faces that aren't polar, each in its smallest cell, at chemical potentials midway between those of the film's equilibria with its two neighbouring solids. In rev-vdW-DF2's tests of this slab with Cl, CO and an adatom, a finer k-mesh than the energies' moved an energy of adsorption by up to 0.01 eV (0.9%), a wider cell (where the site was the same) by 0.01 eV (0.9%), and more held layers by 0.04 eV (2.9%), where the percentages are of those energies' mean size.", "method": "Plane-wave PAW DFT. rev-vdW-DF2 made the structures and vibrations, from starts that learned potentials proposed, and r²SCAN+rVV10, optB88-vdW and RPBE are single points on those structures. optB88-vdW is close kin to rev-vdW-DF2, so their agreement shows little, and RPBE has no dispersion, so it binds large fragments too weakly. A star marks what is adsorbed. Each fragment is alone in its cell on a clean face, where a film that grows is crowded and rough. Energies are electronic, with no zero-point energy unless they say so. The slab is Al60Ni30, with its lowest 50 atoms held, in a cell of 1.21 nm² by 27.5 Å, with a dipole correction. Its k-mesh is 2×2 shifted for structures and 3×3 for energies, which are extrapolated from a Gaussian smearing of 0.2 eV. Each energy had a search for lower electronic states. rev-vdW-DF2's also tested for a magnet, and the other methods have spin only where it found one. Free molecules and solids were relaxed in rev-vdW-DF2 too, in cells and meshes of their own, and each method has one cutoff for them and the slab. Atoms count as bonded within 1.22 times the sum of their covalent radii plus 0.1 Å, and hollows of different stacking aren't told apart. Wavenumbers are with the slab held still, so by the reduced mass the stretch of a bond to one of its atoms is too low, by up to about half where that atom is much the lighter.", "search": "The learned potential PET-MAD relaxed 112 starts, which were made by docking it at random sites. It then tried 96 changes to the lowest. Another learned potential relaxed 144 more starts. DFT relaxed 5 of the proposed structures.", "known_errors": ["Against 9 binding energies of H, O and small molecules on Ru, Rh and Ir, derived from measurements, the mean absolute error was 0.33 eV (29% of the mean size) in rev-vdW-DF2, 0.49 (43%) in r²SCAN+rVV10, 0.33 (29%) in optB88-vdW and 0.29 (25%) in RPBE. In rev-vdW-DF2, all of them were too strong. RPBE's error is mostly that of NH₃ and two alkanes, which it binds too weakly or not at all. In rev-vdW-DF2, 7 differences between them of over 0.2 eV (0.61 on average) were 25% off, and 100% had the right sign. So rev-vdW-DF2 missed our pass mark (0.2 eV and 25%, with differences under 50% off and 85% right in sign). Trends between faces are barely tested. No measured case had a halogen, a precursor or a large ligand, or was on Mo or a compound.", "In all 26 whole reactions that were checked against tabulated enthalpies (of metal halides, carbonyls and RuO₄), all four methods put the way from the gaseous precursor to the film too far uphill, by a mean 1.6 to 1.9 eV a molecule (47% to 57% of the mean size). Their spread doesn't show this error, and how it's shared among the steps is unknown.", "A random 75 early fragments were searched again, about three times as hard and from another seed. In rev-vdW-DF2 that found a state over 0.1 eV lower (3% of a mean formation energy) in 6 of them, by at most 0.8 eV. The larger ones among them had had about 50 to 65 starts on PET-MAD, where later ones have 112."], "first_starts_that_became_something_else_on_PET-MAD": {"AlCl* + CH3CH(CH2)CH3*": 3}, "formation_energy_eV": {"reaction": "Al(solid) + 4 CH4(g) + HCl(g) → Al(CH3CH(CH2)CH3)Cl* + 4 H2(g)", "rev-vdW-DF2": 0.11, "r²SCAN+rVV10": 0.33, "optB88-vdW": -0.13, "RPBE": 1.48, "range": "1.61 eV, 314% of their mean size (0.46 eV without RPBE)", "signs": "differ"}, "in_rev-vdW-DF2": {"bonded": "Al to 4 Al; Cl to 1 Al", "bonds_to_the_slab_Å": {"Al1–Al(s)": [2.67, 2.73, 2.74, 2.85], "Cl15–Al(s)": [2.35]}, "own_bonds_Å": {"Al1–C2": 2.0, "C2–C5": 1.54, "C5–C7": 1.53, "C5–C11": 1.53, "Al1–Cl15": 2.42}, "bader_charge_e": -0.5, "bader_charges_e": {"Al1": 1.11, "C2": -0.64, "C5": 0.09, "C7": 0.01, "C11": 0.01, "Cl15": -0.89}, "work_function_eV": {"clean": 3.87, "with_it": 3.98}, "largest_move_of_a_slab_atom_Å": 0.28, "poses_and_their_eV_above_it_on_the_structures_mesh": [["Al to 4 Al; Cl to 1 Al", 0.0], ["Al to 4 Al; Cl to 1 Al", 0.02], ["Al to 4 Al; Cl to 1 Al", 0.09]], "structure_Å": "Al1 0.00 0.00 2.02; C2 -0.30 -0.57 3.91; H3 0.70 -0.59 4.38; H4 -0.84 0.27 4.39; C5 -1.03 -1.89 4.17; H6 -1.10 -2.03 5.27; C7 -2.47 -1.86 3.63; H8 -3.04 -1.02 4.05; H9 -2.47 -1.74 2.53; H10 -3.01 -2.79 3.87; C11 -0.26 -3.09 3.61; H12 -0.18 -3.01 2.51; H13 0.76 -3.13 4.01; H14 -0.76 -4.04 3.84; Cl15 1.21 2.05 2.45; Al(s) 1.73 -0.89 0.10; Al(s) -1.62 1.10 0.10; Al(s) 1.08 1.82 0.12; Al(s) -0.91 -1.52 0.01"}, "run_times": ["a search for a fragment's poses with the learned potential PET-MAD (105 atoms): 1,529 s on 16 vCPUs (Intel Xeon).", "relaxations with a learned potential, and not DFT (105 atoms): 21 s on one shared H100.", "rev-vdW-DF2 relaxation of a slab, 6 runs (90 to 105 atoms): 31 to 439 s each on 16 vCPUs (AMD EPYC, Intel Xeon).", "rev-vdW-DF2 single point on a slab, with a search for lower electronic states, 3 runs (90 to 105 atoms): 22 to 587 s each on 16 vCPUs (AMD EPYC, Intel Xeon).", "r²SCAN+rVV10 single point on a slab, with a search for lower electronic states, 2 runs (90 to 105 atoms): 209 to 337 s each on 16 vCPUs (Intel Xeon).", "optB88-vdW single point on a slab, with a search for lower electronic states, 2 runs (90 to 105 atoms): 123 to 130 s each on 16 vCPUs (Intel Xeon).", "RPBE single point on a slab, with a search for lower electronic states, 2 runs (90 to 105 atoms): 35 to 205 s each on 16 vCPUs (AMD EPYC, Intel Xeon).", "rev-vdW-DF2 force constants of an adsorbate by finite differences in the DFT code, 3 runs (105 atoms): 513 to 1,601 s each on 16 vCPUs (AMD EPYC, Intel Xeon)."]}